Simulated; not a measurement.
{"formula": "Y2CuAu3Ge4", "space_group": "P-4m2", "property": "relaxed structure and formation energy", "method": {"name": "r²SCAN", "program": "our DFT code", "known_error": "On alloys and other crystals with few anions or none in our tests, it missed measured formation enthalpies by 0.05 eV per atom and volumes by 1.5% on average. Its competing phases and elements may have used any of our builds. Put on one zero, their energies agreed within 0.13 meV per atom in nine of ten, but about one magnetic run in fifty ended in another state."}, "notes": ["A learned potential took the relaxation's first steps, and DFT finished it. No distortion of lower symmetry was looked for, except any that an order of spins or orbitals brings, so the crystal may be unstable against one.", "The values with spin–orbit coupling rest on a further run, with no atom moved. All the others leave it out. In our tests on six compounds, our DFT code and VASP differed by 0.01 eV per atom on average in the coupling's effect on the formation energy.", "The hull is built from a list of measured and predicted phases of these elements, in the same method. Most of those were relaxed by a learned potential and then loosely by DFT, which in a few left the potential's cell as it was.", "In our tests the cohesive energies of 22 transition metals missed by 0.4 eV per atom on average, and a compound carries its elements' errors in proportion.", "The states at the Fermi level are averaged over about 0.1 eV.", "A label such as Au1 counts that element's sites, in the structure's order.", "The formation energy is relative to hcp Y (ferromagnetic in r²SCAN, unlike the real metal; the moments lower that metal by about 40 meV per Y atom), fcc Cu, fcc Au and diamond Ge.", "Our list of phases has no other structure of this formula, so none was compared."], "structure": {"cell": {"a": 4.144, "c": 11.203}, "sites": [["Y", "2g", 0, 0.5, 0.2253], ["Cu", "1a", 0, 0, 0], ["Au", "1b", 0.5, 0.5, 0], ["Au", "2g", 0, 0.5, 0.648], ["Ge", "1c", 0.5, 0.5, 0.5], ["Ge", "1d", 0, 0, 0.5], ["Ge", "2g", 0, 0.5, 0.8687]], "relaxed_in": "r²SCAN", "before_relaxation": {"source": "a calculated one from the Alexandria database", "space_group": "P-4m2", "cell": {"a": 4.171, "c": 11.394}, "sites": [["Y", "2g", 0, 0.5, 0.2236], ["Cu", "1a", 0, 0, 0], ["Au", "1b", 0.5, 0.5, 0], ["Au", "2g", 0, 0.5, 0.6496], ["Ge", "1c", 0.5, 0.5, 0.5], ["Ge", "1d", 0, 0, 0.5], ["Ge", "2g", 0, 0.5, 0.8687]]}}, "values": {"formation_energy_eV_per_atom": -0.501, "energy_above_hull_meV_per_atom": 71, "cohesive_energy_eV_per_atom": 4.29, "band_gap_eV": 0.0, "states_at_fermi_level_per_eV_per_atom": 0.31, "unenhanced_sommerfeld_coefficient_mJ_per_K2_per_mol_of_atoms": 0.74, "density_g_per_cm3": 9.69, "volume_Å3_per_atom": 19.24, "magnetic_order": "none", "formation_energy_with_spin_orbit_eV_per_atom": -0.522, "band_gap_with_spin_orbit_eV": 0.0, "states_at_fermi_level_with_spin_orbit_per_eV_per_atom": 0.32, "dimensions_of_bonding": 3, "is_polar": false, "nearest_neighbours_Å": {"Au–Ge": 2.47, "Cu–Ge": 2.54, "Y–Ge": 3.11}, "neighbours": {"Y": "8 Ge (4 at 3.11 and 4 at 3.71 Å), 6 Au (4 at 3.26 and 2 at 3.27 Å) and 2 Cu at 3.27 Å [1 more Ge at 3.99 Å]", "Cu": "4 Ge at 2.54 Å, 4 Au at 2.93 Å and 4 Y at 3.27 Å", "Au1": "4 Ge at 2.54 Å, 4 Cu at 2.93 Å and 4 Y at 3.27 Å", "Au2": "5 Ge (1 at 2.47 and 4 at 2.65 Å) and 4 Y at 3.26 Å", "Ge1 and Ge2": "4 Au at 2.65 Å, 4 Ge at 2.93 Å and 4 Y at 3.71 Å", "Ge3": "3 Au (1 at 2.47 and 2 at 2.54 Å), 2 Cu at 2.54 Å and 4 Y at 3.11 Å"}, "lowest_mixture_of_other_formulas": [{"formula": "YAu2Ge", "space_group": "Pnma", "share_of_atoms": 0.6, "formation_energy_eV_per_atom": -0.725, "structure_is_by_analogy": true}, {"formula": "YCu2Ge2", "space_group": "I4/mmm", "share_of_atoms": 0.25, "formation_energy_eV_per_atom": -0.552, "structure_is_from": "the Materials Project"}, {"formula": "Ge", "share_of_atoms": 0.15}], "energy_above_that_mixture_meV_per_atom": 71}, "notes_on_the_results": {"notes": ["No lower state came from starting with parallel spins."]}, "run_times": {"relaxation_and_ground_state": ["The learned potential PET-MAD, first guess at the structure, which DFT may not use (10 atoms): 12 s on 4 vCPUs (Intel Xeon).", "Our DFT code, r²SCAN single point, 5 runs (10 atoms): from 12 s (196 k-points, light settings) to 28 s (432 k-points) on 4 vCPUs (AMD EPYC), summing to 97 s.", "Our DFT code, r²SCAN relaxation (10 atoms, 196 k-points, 5 steps): 31 s on 4 vCPUs (AMD EPYC).", "Our DFT code, r²SCAN single point with band energies (10 atoms, 256 k-points, bands at 115 k-points): 14 s on 16 vCPUs (AMD EPYC).", "Our DFT code, r²SCAN single point with density of states (10 atoms, 147 k-points, 1,176-point k-mesh for the density of states): 15 s on 16 vCPUs (AMD EPYC).", "Our DFT code, r²SCAN+SOC single point with density of states (10 atoms, 147 k-points, 1,176-point k-mesh for the density of states): 37 s on 16 vCPUs (AMD EPYC).", "Together these used 27 vCPU-minutes."]}}